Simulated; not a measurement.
{"formula": "Ba4Nd2Cu2O9", "space_group": "P-4n2", "property": "relaxed structure and formation energy", "method": {"name": "r²SCAN", "program": "our DFT code", "known_error": "On compounds of trivalent lanthanides with 4f in the core in our tests, it missed measured volumes by 1.5% and five formation enthalpies by 0.1 eV per atom on average. Its competing phases and elements may have used any of our builds. Put on one zero, their energies agreed within 0.13 meV per atom in nine of ten, but about one magnetic run in fifty ended in another state."}, "notes": ["The hull is built from a list of measured and predicted phases of these elements, in the same method. Most of those were relaxed by a learned potential and then loosely by DFT, which in a few left the potential's cell as it was.", "A label such as O1 counts that element's sites, in the structure's order.", "The formation energy is relative to bcc Ba, double hcp Nd, fcc Cu and O₂ molecules.", "Our list of phases has no other structure of this formula, so none was compared.", "Nd is calculated as trivalent, with its 4f electrons held in the core, so their moment and levels are left out. Its PAW file is pslibrary's, regenerated with an added f projector that was set by agreement with VASP.", "Holding 4f in the core leaves false steps in formation energy from one lanthanide to the next. In our tests against measurement, and relative to La₂O₃, the sesquioxides in plain r²SCAN are bound too weakly by 0.4 eV for each Pr, 0.25 for Nd and 0.1 for Sm, and too strongly by up to 0.1 for Tb to Er and 0.2 for Tm. Gd's and Lu's, with 4f in the valence, are 0.15 and 0.2 too weak on that scale. The steps are smaller in alloys. The energy above the hull mostly cancels these steps. A frozen 4f shell overstates the lanthanides' contraction. In our r²SCAN tests against measured cells, insulators' volumes were typically 2% too large with Pr or Nd and 1 to 2% too small with Dy to Tm, against 0.5% too large with Y, La or Lu.", "Its gap is called direct or indirect in the zone of the magnetic cell, which is twice as large as the crystal's primitive cell and folds its bands.", "r²SCAN can choose the wrong magnetic order, or give one to a crystal that really has none."], "caution": "Some of these results are doubtful; see the notes after them.", "values": {"formation_energy_eV_per_atom": -2.62, "energy_above_hull_meV_per_atom": 0, "band_gap_eV": 1.34, "gap_is_direct": true, "least_direct_gap_eV": 1.34, "density_g_per_cm3": 6.63, "volume_Å3_per_atom": 16.33, "magnetic_order_without_4f_moments": "antiferromagnetic", "kind_of_order_is_decided_in_this_method": true, "net_moment_without_4f_moments_μB_per_formula_unit": 0.0, "dimensions_of_bonding": 3, "is_polar": false, "nearest_neighbours_Å": {"Cu–O": 1.94, "Nd–O": 2.29, "Ba–O": 2.62}, "neighbours": {"Ba": "7 O at 2.62 to 2.92 Å", "Nd": "7 O at 2.29 to 2.51 Å", "Cu": "5 O (2 at 1.94, 2 at 1.98 and 1 at 2.59 Å)", "O1": "4 Ba at 2.62 Å", "O2": "1 Nd at 2.29 Å, 1 Cu at 2.59 Å and 4 Ba (2 at 2.71 and 2 at 2.75 Å)", "O3": "2 Cu at 1.94 Å (172° apart), 2 Nd at 2.46 Å and 2 Ba at 2.84 Å", "O4": "1 Cu at 1.98 Å, 2 Nd at 2.50 and 2.51 Å and 3 Ba (1 at 2.76, 1 at 2.88 and 1 at 2.92 Å)"}, "shortest_distances_of_other_pairs_Å": {"Nd–Cu": 3.2, "Ba–Cu": 3.34, "Cu–Cu": 3.43, "Ba–Ba": 3.67, "Ba–Nd": 3.74, "Nd–Nd": 3.76}, "lowest_mixture_of_other_formulas": [{"formula": "Ba2CuO3", "space_group": "Immm", "share_of_atoms": 0.529, "formation_energy_eV_per_atom": -2.188, "structure_is_from": "the Materials Project"}, {"formula": "BaNd2CuO5", "space_group": "P4/mbm", "share_of_atoms": 0.265, "formation_energy_eV_per_atom": -2.863, "structure_is_from": "the Materials Project"}, {"formula": "BaNd2O4", "space_group": "Pnma", "share_of_atoms": 0.206, "formation_energy_eV_per_atom": -3.392, "structure_is_from": "the Materials Project"}], "energy_above_that_mixture_meV_per_atom": -5}, "measured": ["Measured at an unlisted temperature: a = 12.072 Å and c = 3.874 Å (Domengès et al., Journal of Solid State Chemistry, 1993; COD 1001569). The relaxed volume is 1.6% smaller. In the measured cell, the relaxed fractional coordinates put every atom within 0.16 Å of its measured place.", "Measured: volume 16.60 Å³/atom (diffraction)."], "structure": {"cell": {"a": 11.981, "c": 3.869}, "sites": [["Ba", "8i", 0.1126, 0.1706, 0.7572], ["Nd", "4f", 0.3892, 0.1108, 0.25], ["Cu", "4f", 0.1012, 0.3988, 0.25], ["O", "2a", 0, 0, 0], ["O", "4f", 0.2539, 0.2461, 0.25], ["O", "4g", 0.4065, 0.9065, 0.25], ["O", "8i", 0.0231, 0.7107, 0.2505]], "relaxed_in": "r²SCAN", "before_relaxation": {"source": "a measured one from the Crystallography Open Database", "space_group": "P-4n2", "cell": {"a": 12.072, "c": 3.874}, "sites": [["Ba", "8i", 0.1132, 0.1761, 0.75], ["Nd", "4f", 0.3879, 0.1121, 0.25], ["Cu", "4f", 0.1005, 0.3995, 0.25], ["O", "2a", 0, 0, 0], ["O", "4f", 0.245, 0.255, 0.25], ["O", "4g", 0.404, 0.904, 0.25], ["O", "8i", 0.026, 0.7, 0.25]]}}, "notes_on_the_results": {"notes": ["DFT reaches this structure both by itself and after a learned potential has taken the relaxation's first steps. No distortion of lower symmetry was looked for, except any that an order of spins or orbitals brings, so the crystal may be unstable against one.", "Through its 7 O, Ba shares faces with 1 Ba, 1 Nd and 2 Cu, edges with 4 Ba and 2 Nd, and corners with 5 Ba, 3 Nd and 1 Cu. Through its 7 O, Nd shares faces with 2 Ba, edges with 4 Ba, 3 Nd and 4 Cu, and corners with 6 Ba and 1 Cu. Through its 5 O, Cu shares faces with 4 Ba, edges with 4 Nd, and corners with 2 Ba, 1 Nd and 2 Cu (Cu–O–Cu 172°).", "The relaxed crystal is itself among the listed phases, one from the Materials Project, and the Materials Project or the COD lists a sample in its space group.", "Without a U, the gap in r²SCAN of a compound with moments on an open d shell can be several times too narrow."]}, "run_times": {"relaxation_and_ground_state": ["The learned potential PET-OMat, first guess at the structure, which DFT may not use (34 atoms): 10 s on 4 vCPUs (AMD EPYC).", "Our DFT code, r²SCAN single point, 5 runs (34 atoms): from 37 s (48 k-points, light settings) to 55 s (16 k-points, spin-polarised) on 4 vCPUs (AMD EPYC), summing to 4.0 min.", "Our DFT code, r²SCAN single point, 12 runs: from 15 s (34 atoms, 81 k-points, light settings) to 94 s (68 atoms, 24 k-points, spin-polarised, light settings) on 16 vCPUs (AMD EPYC), summing to 11 min.", "Our DFT code, r²SCAN relaxation, 9 runs (spin-polarised): from 38 s (34 atoms, 32 k-points, 5 steps) to 93 s (68 atoms, 3×3×3 k-mesh, 6 steps) on 16 vCPUs (AMD EPYC), summing to 12 min.", "Our DFT code, r²SCAN single point with band energies, 2 runs (68 atoms, 45 k-points, spin-polarised): 2.4 min (bands at 17 k-points) and 2.5 min (bands at 21 k-points) on 16 vCPUs (AMD EPYC).", "Together these used 7.6 vCPU-hours."]}}